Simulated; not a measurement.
{"formula": "SrMgPtGa2", "space_group": "Imm2", "property": "orbital make-up of the electronic states", "method": {"name": "r²SCAN, with Löwdin's projections of the states", "program": "our DFT code", "known_error": "In our tests on 61 crystals, our DFT code and VASP agreed within 0.05 eV on a centre and 1 point on a share nine times in ten, but another choice of orbitals often changes a share by 10 to 60% of itself, and typically moves a centre by 0.1 eV, or by 0.3 for an early metal's d and 0.7 for a metal's p."}, "notes": ["Our DFT code projects the states on free atoms' orbitals, made orthogonal by Löwdin's method, and our own script averages over energy, so counts and shares are approximate.", "A shell's centre is the mean energy of the middle 80% of its filled states, over all its element's atoms, and its marks are the means around their 10% and 90% points. Its count includes its share of the bonds, so a formally empty shell has one too.", "Energies are from the Fermi level, and states are counted down to −12 eV, or −17 for Ga 4s and Ga 4p. A shell may have gaps between its marks, so its centre is a mean and needn't be a level. Weight in a distant band can pull a mark far out, and the centre too.", "Densities of states are of both spins, and are converged to about 5%, except beside narrow peaks and in dips. Those at the Fermi level are averaged over about 0.1 eV, so beside a steep edge they take in its tail.", "The rest of the states lies in shells that aren't named, such as most elements' outer s, or in no orbital, as between the atoms. Most metals' empty p shells aren't projected on, so their neighbours' counts and shares take in part of that weight.", "The empty d shell of Sr is projected on for the shares, and not for the counts.", "The d shell of Sr is wide enough to take in part of the neighbours' states, so its weight at the Fermi level can be too high.", "These states are calculated without spin–orbit coupling, which would split Pt 5d."], "values": {"filled_shells": {"Pt 5d": {"electrons_per_atom": 9.3, "centre_eV": -3.31, "lower_mark_eV": -4.2, "upper_mark_eV": -2.1}, "Ga 4s": {"electrons_per_atom": 1.4, "centre_eV": -6.28, "lower_mark_eV": -8.5, "upper_mark_eV": -1.8}, "Ga 4p": {"electrons_per_atom": 2.6, "centre_eV": -2.54, "lower_mark_eV": -6.1, "upper_mark_eV": -0.4}}, "states_at_the_fermi_level_per_eV_per_atom": 0.54, "mean_states_per_eV_per_atom_in_ranges_from_the_fermi_level": {"−1.5 to 0 eV": 0.46, "−0.3 to 0 eV": 0.48, "0 to 0.3 eV": 0.48, "0 to 1.5 eV": 0.37}, "shares_at_the_fermi_level_percent": {"Ga 4p": 48, "Sr 4d": 24, "Pt 5d": 10, "Ga 4s": 4, "the rest": 14}, "states_at_the_fermi_level_per_eV_per_atom_of_its_element": {"Sr 4d": 0.65, "Pt 5d": 0.28, "Ga 4s": 0.054, "Ga 4p": 0.65}}, "structure": {"cell": {"a": 4.378, "b": 4.397, "c": 11.096}, "sites": [["Sr", "2a", 0, 0, 0], ["Mg", "2b", 0, 0.5, 0.246], ["Pt", "2a", 0, 0, 0.6173], ["Ga", "2a", 0, 0, 0.3932], ["Ga", "2b", 0, 0.5, 0.7449]], "relaxed_in": "r²SCAN", "starting_structure": "a calculated one from the Alexandria database"}, "ground_state": {"method": "r²SCAN", "program": "our DFT code", "energy_above_hull_meV_per_atom": 53, "magnetic_order": "none"}, "notes_on_the_results": {"notes": ["Within 1.5 eV of the Fermi level the density of states, per eV and atom and averaged over about 0.1 eV, is highest (0.54) at the Fermi level. Within 1.5 eV of the Fermi level it is lowest (0.28) at the upper end of that range."]}, "run_times": {"this_property": ["Our DFT code, r²SCAN single point with density of states, 2 runs (5 atoms, 9×9×9 k-mesh, 16×16×16 k-mesh for the density of states): 27 to 28 s each on 16 vCPUs (AMD EPYC).", "Of these, the runs added for the analysis of the shells (methods run: r²SCAN) used 7.5 vCPU-minutes.", "Of these, the runs added for the analysis of the Fermi level (methods run: r²SCAN) used 7.2 vCPU-minutes.", "A calculation may also rest on runs that weren't added for it."]}}